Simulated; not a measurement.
{"formula": "ScCoGa", "space_group": "C2/m", "property": "electric field gradients and quadrupole couplings", "method": {"name": "r²SCAN", "program": "dft", "known_error": "In our tests on 74 crystals, none a known magnet or with a U, 83 quadrupole couplings lay typically 10% from the measured ones, but small ones can be far off, and in four salts with nearly degenerate d orbitals Fe's Mössbauer splittings were mostly 1.6 to 3 times too large."}, "notes": ["The gradients are for atoms at rest. Vzz is the tensor's principal value of largest size. A coupling is the size of eQVzz/h, for the isotope's tabulated quadrupole moment Q (Stone, IAEA, INDC(NDS)-0833, 2021).", "The gradients are those of the magnetic state, whose order, uneven filling of the orbitals or slight distortion can give a site a gradient or an asymmetry that the structure's symmetry forbids. Where it makes a site's atoms differ, the largest is given. An NQR line leaves out the hyperfine field of that order, which would split it.", "The remaining notes are on the crystal's structure and ground state.", "r²SCAN puts the magnetic metals Cr, Fe and Co too low in energy beside many of their compounds, so one that has been made can seem unstable, most of all where that element is among its competing phases.", "r²SCAN can give a metal moments that are too large, or that the real one lacks, and can choose the wrong order."], "caution": "Some of these results are doubtful; see the notes after them.", "structure": {"cell": {"a": 9.318, "b": 4.109, "c": 6.514, "beta": 130.32}, "sites": [["Sc", "4i", 0.0597, 0, 0.3121], ["Co", "4i", 0.355, 0, 0.3054], ["Ga", "4i", 0.324, 0, 0.8929]], "relaxed_in": "r²SCAN", "starting_structure": "a guess, made by putting other elements into another crystal's structure, and relaxing or resizing it with learned potentials"}, "values": {"sites": {"Sc": {"Vzz_1e21_V_per_m2": 1.86, "asymmetry": 0.96, "isotope": "45Sc", "quadrupole_coupling_size_MHz": 9.89, "highest_NQR_line_MHz": 1.91}, "Co": {"Vzz_1e21_V_per_m2": 5.03, "asymmetry": 0.63, "isotope": "59Co", "quadrupole_coupling_size_MHz": 51.1, "highest_NQR_line_MHz": 10.5}, "Ga": {"Vzz_1e21_V_per_m2": 5.12, "asymmetry": 0.68, "Vzz_axis": "at 75° to its shortest bond (to Co)", "isotope": "69Ga", "quadrupole_coupling_size_MHz": 21.2, "highest_NQR_line_MHz": 11.4}}}, "ground_state": {"method": "r²SCAN", "program": "dft", "energy_above_hull_meV_per_atom": 58, "magnetic_order": "antiferromagnetic"}, "notes_on_the_results": {"notes": ["By Löwdin's projections, Ga's p orbital along the axis of Vzz holds 0.82 electrons, and the two across it 0.94 each on average. These counts move charge from anions to cations, so they compare only between sites with like neighbours, and to about 0.03 electron. In our tests an imbalance of under 0.2 electron followed the gradient poorly.", "At Sc and Co, a coarser mesh of k-points may change the gradient by up to a quarter, or by 0.04 × 10²¹ V/m² where it is small.", "Where the asymmetry is near 1, Vzz's sign and axis say little.", "The remaining notes are on the crystal's structure and ground state.", "Another structure of this formula, one built by analogy with a form of YCoGa, in space group Pnma, lies 22 meV per atom below the crystal.", "Against the structure on which the magnetic orders were first compared, the lowest one's relaxation strains the crystal by up to 3.3% and shifts atoms by up to 0.09 Å."]}, "run_times": {"this_property": ["r²SCAN single point with electric field gradients, 2 runs (12 atoms, spin-polarised): 2.5 min (540 k-points) and 4.8 min (1,080 k-points) on 16 vCPUs (Intel Xeon).", "r²SCAN single point (12 atoms, 540 k-points, spin-polarised): 95 s on 16 vCPUs (AMD EPYC).", "Together these used 2.4 vCPU-hours."]}}